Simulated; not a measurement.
{"formula": "Na3Pb2PaTe6", "space_group": "C2/m", "property": "electric field gradients and quadrupole couplings", "method": {"name": "r²SCAN+rVV10", "program": "dft", "known_error": "In our tests on 74 crystals, 83 quadrupole couplings of various elements lay typically 10% from the measured ones, and within 25% four times in five, though small ones can be far off."}, "notes": ["The gradients are for atoms at rest. Vzz is the tensor's principal value of largest size. A coupling is the size of eQVzz/h, for the isotope's tabulated quadrupole moment Q (Stone, IAEA, INDC(NDS)-0833, 2021). A site's number counts its element's sites in the structure's order. The gradients are calculated with harder PAW data than usual, which can change the gradients at elements other than Pa by about a tenth.", "Spin–orbit coupling is left out, which can move the gradients at and beside Pb, Pa and Te. In our tests it moved some heavy elements' by next to nothing, and Bi's in Bi₂Se₃ by over half.", "The remaining notes are on the crystal's structure and ground state.", "Few compounds of Pa have been made, so a missing competing phase is likelier than usual.", "Without spin–orbit coupling, the gap in r²SCAN+rVV10 of a compound of Pb, Bi or Po can be far wider than the real one, as it is in PbTe and Bi₂Te₃.", "With spin–orbit coupling a gap in r²SCAN+rVV10 is usually too narrow, so it needn't be nearer the real one than the gap without."], "structure": {"cell": {"a": 7.876, "b": 13.644, "c": 7.757, "beta": 109.88}, "sites": [["Na", "2a", 0, 0, 0], ["Na", "4g", 0, 0.3245, 0], ["Pb", "4h", 0, 0.1648, 0.5], ["Pa", "2d", 0, 0.5, 0.5], ["Te", "4i", 0.2689, 0, 0.7402], ["Te", "8j", 0.2364, 0.3433, 0.74]], "relaxed_in": "r²SCAN+rVV10", "starting_structure": "a calculated one from the Alexandria database"}, "values": {"sites": {"Na1": {"Vzz_1e21_V_per_m2": 0.53, "asymmetry": 0.34, "isotope": "23Na", "quadrupole_coupling_size_MHz": 1.33, "highest_NQR_line_MHz": 0.678}, "Na2": {"Vzz_1e21_V_per_m2": -0.23, "asymmetry": 0.31, "isotope": "23Na", "quadrupole_coupling_size_MHz": 0.583, "highest_NQR_line_MHz": 0.296}, "Pb": {"Vzz_1e21_V_per_m2": -2.91, "asymmetry": 0.15}, "Pa": {"Vzz_1e21_V_per_m2": 2.29, "asymmetry": 0.68, "Vzz_axis": "at 70° to its shortest bond (to Te)"}, "Te1": {"Vzz_1e21_V_per_m2": -12.0, "asymmetry": 0.16}, "Te2": {"Vzz_1e21_V_per_m2": -10.1, "asymmetry": 0.14}}}, "ground_state": {"method": "r²SCAN+rVV10", "program": "dft", "energy_above_hull_meV_per_atom": 0, "magnetic_order": "none"}, "run_times": {"this_property": ["r²SCAN+rVV10 single point with electric field gradients (12 atoms, 108 k-points, 800 eV cutoff): 34 s on 16 vCPUs (AMD EPYC)."]}}